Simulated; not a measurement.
{"fragment": "NO", "formula": "NO", "covered_by": "(Cp)*, 3 in the cell, or 1.9 a nm²", "abbreviations": {"Cp": "cyclopentadienyl, C5H5"}, "face": "Ru(0001)", "about": "Part of a network of reactions for the thermal atomic layer deposition of Ru on itself. The slab was cut from the crystal at rev-vdW-DF2's lattice (a = 2.711, c = 4.276 Å), and is 6.4 Å thick, with its lowest 50% of atoms held. In rev-vdW-DF2's tests of this slab with Cl, CO and an adatom, a finer k-mesh than the energies' moved an energy of adsorption by up to 0.01 eV (0.5%), a wider cell (where the site was the same) by 0.01 eV (0.6%), and more held layers by 0.07 eV (3.3%), where the percentages are of those energies' mean size.", "method": "Plane-wave PAW DFT in our DFT code. rev-vdW-DF2 made the structures and vibrations, from starts that learned potentials proposed, and r²SCAN+rVV10, optB88-vdW and RPBE are single points on those structures. optB88-vdW is close kin to rev-vdW-DF2, so their agreement shows little. RPBE has no dispersion, so it binds large fragments too weakly, to the slab and to each other. A star marks what is adsorbed. Energies are electronic, with no zero-point energy unless they say so. PET-MAD ran with D3 dispersion. The slab is Ru100, with its lowest 50 atoms held, in a cell of 1.59 nm² by 22.5 Å, with a dipole correction. Its k-mesh is 2×2 shifted for structures and 3×3 shifted for energies, which are extrapolated from a Gaussian smearing of 0.2 eV. Each energy had a search for lower electronic states. rev-vdW-DF2's also tested for a magnet, and the other methods have spin only where it found one. In a bond or a structure the slab's atoms are marked (s) and the layer's (l), and z is from the slab's highest atom under the layer alone. Atoms count as bonded within 1.22 times the sum of their covalent radii plus 0.1 Å, and hollows of different stacking aren't told apart. Wavenumbers are with the slab held still, so by the reduced mass the stretch of a bond to one of its atoms is too low, by up to about half where that atom is much the lighter. The layer is held still too, so the stretch of a heavy atom's bond to one of its light atoms can be several times too low. The layer's copies are spectators, and whatever the equation names is added to them. Every structure has that same count, which stay whole on the slab but are arranged anew, and its energy is taken against the layer alone, as its own search arranged it, which needn't be the lowest way. What is added can squeeze the spectators into the rest of a small cell, which can cost more than on a wide face at this coverage. Only a metal atom that is added, bare or in a complex, may bond to spectators, and not if one of its ligands is their like. Any other bond to one counts as another species, and so as another step. Whether such a layer would form, or last at a process's temperature, isn't tested here.", "the_layer_alone_in_rev-vdW-DF2": {"copies_by_their_bonds": {"C to 1 Ru (×5)": 3}}, "known_errors": ["Against 9 binding energies of H, O and small molecules on Ru, Rh and Ir, derived from measurements, the mean absolute error was 0.33 eV (29% of the mean size) in rev-vdW-DF2, 0.49 (43%) in r²SCAN+rVV10, 0.33 (29%) in optB88-vdW and 0.29 (25%) in RPBE. In rev-vdW-DF2, all of them were too strong. RPBE's error is mostly that of NH₃ and two alkanes, which it binds too weakly or not at all. In rev-vdW-DF2, 7 differences between them of over 0.2 eV (0.61 on average) were 25% off, and 100% had the right sign. So rev-vdW-DF2 missed our pass mark (0.2 eV and 25%, with differences under 50% off and 85% right in sign). Trends between faces are barely tested. No measured case had a halogen, a precursor or a large ligand, or was on Mo or a compound.", "That check is of clean faces. Among spectators only two values were checked, water's binding among O on Ru and CO's barrier to burning among O on Rh (with 0.44 of a layer, against the measured 0.5), and the mean absolute error was 0.18 eV (20% of the mean size) in rev-vdW-DF2, 0.33 (37%) in r²SCAN+rVV10, 0.18 (21%) in optB88-vdW and 0.27 (30%) in RPBE. These are too few for a pass.", "A lower arrangement may exist. A fragment that is no step's reactant has seldom had such a start.", "Of 161 random states and tops on covered faces, a search twice as long from another seed found one lower by over 0.1 eV for 29 (18%), by 1.12 eV at most, and only a higher one for 25. It found one for 1 of the 2 that had none.", "In 14 random cases with no spin in the narrower cells, VASP's r²SCAN+rVV10 gave the saddles' heights over their two ends within 0.008 eV of this program's on average (1.0% of their mean size), and 0.04 eV at worst."], "search": "The learned potential PET-MAD relaxed 73 starts, and then 32 changes to the lowest. Some were set aside, as it bonded to a spectator (2 starts). Another learned potential relaxed the lowest again. DFT relaxed 4 of the proposed structures.", "reaction": "NO(g) → NO*", "its_energy_eV": {"covered": {"rev-vdW-DF2": -3.01, "r²SCAN+rVV10": -3.04, "optB88-vdW": -2.95, "RPBE": -2.21, "range": "0.83 eV, 30% of their mean size (0.09 eV without RPBE)", "signs": "agree"}, "clean": {"rev-vdW-DF2": -2.86, "r²SCAN+rVV10": -2.9, "optB88-vdW": -2.79, "RPBE": -2.18}}, "rise_from_the_clean_face_eV": {"rev-vdW-DF2": -0.14, "r²SCAN+rVV10": -0.14, "optB88-vdW": -0.16, "RPBE": -0.03, "range": "0.13 eV, 111% of their mean size (0.02 eV without RPBE)", "signs": "too near zero to tell"}, "in_rev-vdW-DF2": {"bonded": "N to 3 Ru", "bonded_on_the_clean_face": "N to 3 Ru", "bonds_to_the_slab_Å": {"N1–Ru(s)": [2.02, 2.03, 2.04]}, "own_bonds_Å": {"N1–O2": 1.25}, "bader_charge_e": -0.78, "bader_charges_e": {"N1": -0.28, "O2": -0.49}, "work_function_eV": {"the_layer_alone": 3.97, "with_it": 4.18}, "wavenumbers_cm-1": "145 170 337 408 442 1326", "to_the_nearest_spectators_Å": ["O2–H(l) 2.52", "O2–H(l) 2.75", "O2–H(l) 3.64"], "structure_Å": "N1 0.00 0.00 1.23; O2 0.04 0.03 2.47; Ru(s) -1.41 -0.81 -0.01; Ru(s) 1.35 -0.80 -0.05; Ru(s) 0.00 1.59 -0.03; H(l) -0.67 2.45 2.41; H(l) 1.79 -2.09 2.54; H(l) 0.97 3.55 2.60"}, "notes": ["Some of the clean face's values are from a cell of another width."], "run_times": ["a search for a fragment's layers with the learned potential PET-MAD (180 atoms): 3,117 s on 16 vCPUs (AMD EPYC).", "anneals by molecular dynamics, and relaxations with a learned potential, and not DFT (130 atoms): 112 s on one shared H100.", "relaxations with a learned potential, and not DFT, 2 runs (130 to 132 atoms): 1 to 2 s each on one shared H100.", "rev-vdW-DF2 relaxation of a slab in our DFT code, 8 runs (130 to 132 atoms): 224 to 1,262 s each on 16 vCPUs (AMD EPYC, Intel Xeon).", "rev-vdW-DF2 single point on a slab in our DFT code, with a search for lower electronic states, 4 runs (130 to 132 atoms): 76 to 2,905 s each on 16 vCPUs (AMD EPYC, Intel Xeon).", "a search for a fragment's poses with the learned potential PET-MAD (102 atoms): 141 s on 16 vCPUs (Intel Xeon).", "a search for a fragment's poses among spectators with the learned potential PET-MAD (132 atoms): 484 s on 16 vCPUs (Intel Xeon).", "r²SCAN+rVV10 single point on a slab in our DFT code, with a search for lower electronic states, 2 runs (130 to 132 atoms): 425 to 433 s each on 16 vCPUs (AMD EPYC).", "optB88-vdW single point on a slab in our DFT code, with a search for lower electronic states, 2 runs (130 to 132 atoms): 132 to 203 s each on 16 vCPUs (AMD EPYC, Intel Xeon).", "RPBE single point on a slab in our DFT code, with a search for lower electronic states, 2 runs (130 to 132 atoms): 126 to 246 s each on 16 vCPUs (AMD EPYC, Intel Xeon).", "rev-vdW-DF2 force constants of an adsorbate by finite differences in our DFT code (132 atoms): 388 s on 16 vCPUs (AMD EPYC)."]}